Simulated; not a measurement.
{"formula": "Nd3CoAlS7", "space_group": "P6_3", "property": "band gap and magnetic moments under pressure", "method": {"name": "r²SCAN, from cells of slightly less and more volume with the shape and atoms relaxed, at 0 K", "program": "our DFT code", "known_error": "In our tests of r²SCAN on nine mostly stiff crystals without moments, the gap's dE/d ln V was on average 1.0 eV from the measured one and its dE/dP 7 meV per GPa, though a soft crystal's error per GPa can be many times that, and those tests say nothing of a magnet's slopes; none of those tests used our PAW files with 4f in the core."}, "notes": ["With 4f held in the core, the band edges are those of the other electrons, and the real crystal may have a 4f level between them.", "The remaining notes are on the crystal's structure and ground state.", "Nd is calculated as trivalent, with its 4f electrons held in the core, so their moment and levels are left out. Its PAW file is pslibrary's, regenerated with an added f projector that was set by agreement with VASP.", "r²SCAN can choose the wrong magnetic order, or give one to a crystal that really has none."], "caution": "Some of these results are doubtful; see the notes after them.", "structure": {"cell": {"a": 9.903, "c": 6.196}, "sites": [["Nd", "6c", 0.153, 0.3765, 0], ["Co", "2a", 0, 0, 0.3145], ["Al", "2b", "1/3", "2/3", 0.4237], ["S", "2b", "1/3", "2/3", 0.7826], ["S", "6c", 0.0961, 0.23, 0.5806], ["S", "6c", 0.095, 0.5719, 0.278]], "relaxed_in": "r²SCAN", "starting_structure": "a calculated one from the Materials Project"}, "values": {"gap_slope_with_pressure_meV_per_GPa": -48.9, "gap_slope_with_log_volume_eV": 3.09, "least_direct_gap_slope_with_log_volume_eV": 3.09, "log_moment_slope_with_log_volume": -0.01, "hydrostatic_bulk_modulus_GPa": 63.2}, "ground_state": {"method": "r²SCAN", "program": "our DFT code", "energy_above_hull_meV_per_atom": 12, "band_gap_eV": 0.79, "magnetic_order_without_4f_moments": "antiferromagnetic", "kind_of_order_is_decided_in_this_method": false}, "notes_on_the_results": {"notes": ["With 2% less and more volume (steps of 0.02 in ln V), and the shape and atoms relaxed, in the same magnetic order, the pressure changes by +1.31 and −1.21 GPa, which is a bulk modulus of 63.2 GPa. Each 1% of volume changes a by 0.32% and c by 0.35%.", "The r²SCAN gap changes by −63 meV when squeezed and by +61 meV when stretched, so dE/d ln V is 3.09 eV and dE/dP is −48.9 meV per GPa.", "The gap stays direct, so the least direct gap has nearly the same slope.", "The integral of the spin density's size, which is 0.26 μB per atom, changes by +0.02% when squeezed and by −0.03% when stretched, so d ln m/d ln V is −0.01.", "Its elastic constants didn't settle whether the structure is mechanically stable, and these results are for it with its symmetry kept.", "The remaining notes are on the crystal's structure and ground state.", "In its magnetic order, a distortion shifts atoms by up to 0.02 Å, which is averaged out in the structure that is given.", "Without a U, the gap in r²SCAN of a compound with moments on an open d shell can be several times too narrow."]}, "run_times": {"this_property": ["Our DFT code, r²SCAN relaxation in a fixed cell, 9 runs (48 atoms, 40 k-points, spin-polarised): from 1.9 min (1 step) to 6.1 min (5 steps) on 16 vCPUs (AMD EPYC), summing to 32 min.", "Our DFT code, r²SCAN single point with band energies, 3 runs (48 atoms, 40 k-points, bands at 40 k-points, spin-polarised): 2.9 to 3.3 min each on 16 vCPUs (AMD EPYC), summing to 9.2 min.", "Together these used 11 vCPU-hours."]}}